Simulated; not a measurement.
{"series": "CH2* → CH* + H* on MnP-type RhSi(011)", "what_changes": "the layer that covers the face", "about": "These values are gathered from the members' own records, and the series may have further members that aren't given here. A pair of members is compared in the methods that have both. The methods disagree on it if two put it in opposite orders, each by more than any stated margin, and it's otherwise too close to tell if one is within that margin. Signs are counted likewise. A percentage is null where the mean size is within the margin. Agreement between methods doesn't show that they're right.", "quantities": [{"quantity": "the top above the reactants, in eV", "methods_and_checks": ["Plane-wave PAW DFT. rev-vdW-DF2 made the structures and vibrations, from starts that learned potentials proposed, and r²SCAN+rVV10, optB88-vdW and RPBE are single points on those structures. optB88-vdW is close kin to rev-vdW-DF2, so their agreement shows little. RPBE has no dispersion, so it binds large fragments too weakly, to the slab and to each other. A star marks what is adsorbed. Energies are electronic, with no zero-point energy unless they say so. PET-MAD ran with D3 dispersion. A covered cell keeps its whole layer, and no barrier to getting through that is counted. Against 15 barriers of small molecules on Ru, Rh, Ir and NiAl, derived from measurements (three are those of functionals that match molecular beams, one of them RPBE), the mean absolute error was 0.41 eV (46% of the mean size) in rev-vdW-DF2, 0.50 (55%) in r²SCAN+rVV10, 0.35 (39%) in optB88-vdW and 0.16 (18%) in RPBE. On average rev-vdW-DF2 put the 7 from the gas 0.56 eV (77%) too low, the 5 splittings on the surface 0.29 eV (31%) too low and the 3 recombinations 0.28 eV (22%) too high. In rev-vdW-DF2, 29 differences between them of over 0.2 eV (0.87 on average) were 58% off, and 86% had the right sign. So rev-vdW-DF2 missed our pass mark (0.2 eV and 25%, with differences under 50% off and 85% right in sign). RPBE met it. Trends between faces are barely tested. No measured case had a halogen, a precursor or a large ligand, or was on Mo or a silicide. That check is of clean faces. Among spectators only two values were checked, water's binding among O on Ru and CO's barrier to burning among O on Rh (with 0.44 of a layer, against the measured 0.5), and the mean absolute error was 0.18 eV (20% of the mean size) in rev-vdW-DF2, 0.33 (37%) in r²SCAN+rVV10, 0.18 (21%) in optB88-vdW and 0.27 (30%) in RPBE. These are too few for a pass."], "members": [{"member": "none", "rev-vdW-DF2": 1.33, "r²SCAN+rVV10": 1.4, "optB88-vdW": 1.42, "RPBE": 1.43}, {"member": "Si*, 20 in the cell, or 12.6 a nm²", "note": "Its own record lists doubts.", "rev-vdW-DF2": 1.43, "r²SCAN+rVV10": 1.48, "optB88-vdW": 1.42, "RPBE": 1.6}], "agreement": {"margin": 0.05, "all methods but RPBE": {"on_each_member's_sign": {"agree": 2, "disagree": 0}, "on_each_pair's_order": {"agree": 0, "disagree": 0, "too_close_to_tell": 1}}, "all methods": {"on_each_member's_sign": {"agree": 2, "disagree": 0}, "on_each_pair's_order": {"agree": 0, "disagree": 0, "too_close_to_tell": 1}}, "r²SCAN+rVV10 against rev-vdW-DF2": {"on_each_member's_sign": {"agree": 2, "disagree": 0}, "on_each_pair's_order": {"agree": 1, "disagree": 0}, "mean_difference": 0.06, "mean_absolute_difference_as_percent_of_the_mean_size": 4.3, "mean_absolute_difference_in_changes_between_members_as_percent_of_their_mean_size": 20.0}, "optB88-vdW against rev-vdW-DF2": {"on_each_member's_sign": {"agree": 2, "disagree": 0}, "on_each_pair's_order": {"agree": 0, "disagree": 0, "too_close_to_tell": 1}, "mean_difference": 0.04, "mean_absolute_difference_as_percent_of_the_mean_size": 3.6, "mean_absolute_difference_in_changes_between_members_as_percent_of_their_mean_size": 100.0}, "RPBE against rev-vdW-DF2": {"on_each_member's_sign": {"agree": 2, "disagree": 0}, "on_each_pair's_order": {"agree": 1, "disagree": 0}, "mean_difference": 0.135, "mean_absolute_difference_as_percent_of_the_mean_size": 9.8, "mean_absolute_difference_in_changes_between_members_as_percent_of_their_mean_size": 70.0}}}]}